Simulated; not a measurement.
{"formula": "CaTl3", "space_group": "Pm-3m", "property": "orbital make-up of the electronic states", "method": {"name": "r²SCAN, with Löwdin's projections of the states", "program": "our DFT code", "known_error": "In our tests on 61 crystals, our DFT code and VASP agreed within 0.05 eV on a centre and 1 point on a share nine times in ten, but another choice of orbitals often changes a share by 10 to 60% of itself, and typically moves a centre by 0.1 eV, or by 0.3 for an early metal's d and 0.7 for a metal's p."}, "notes": ["Our DFT code projects the states on free atoms' orbitals, made orthogonal by Löwdin's method, and our own script averages over energy, so counts and shares are approximate.", "A shell's centre is the mean energy of the middle 80% of its filled states, over all its element's atoms, and its marks are the means around their 10% and 90% points. Its count includes its share of the bonds, so a formally empty shell has one too.", "Energies are from the Fermi level, and states are counted down to −17 eV. A shell may have gaps between its marks, so its centre is a mean and needn't be a level. Weight in a distant band can pull a mark far out, and the centre too.", "Densities of states are of both spins, and are converged to about 5%, except beside narrow peaks and in dips. Those at the Fermi level are averaged over about 0.1 eV, so beside a steep edge they take in its tail.", "The rest of the states lies in shells that aren't named, such as most elements' outer s, or in no orbital, as between the atoms. Most metals' empty p shells aren't projected on, so their neighbours' counts and shares take in part of that weight.", "The empty d shell of Ca is projected on for the shares, and not for the counts.", "The d shell of Ca is wide enough to take in part of the neighbours' states, so its weight at the Fermi level can be too high.", "These states are calculated without spin–orbit coupling, which would split Tl 6p."], "caution": "The crystal's structure or ground state is in some doubt; see the notes after the results.", "values": {"filled_shells": {"Tl 6s": {"electrons_per_atom": 1.5, "centre_eV": -6.18, "lower_mark_eV": -8.8, "upper_mark_eV": -3.0}, "Tl 6p": {"electrons_per_atom": 2.0, "centre_eV": -2.53, "lower_mark_eV": -7.7, "upper_mark_eV": -0.4}}, "states_at_the_fermi_level_per_eV_per_atom": 0.48, "mean_states_per_eV_per_atom_in_ranges_from_the_fermi_level": {"−1.5 to 0 eV": 0.53, "−0.3 to 0 eV": 0.43, "0 to 0.3 eV": 0.57, "0 to 1.5 eV": 0.49}, "shares_at_the_fermi_level_percent": {"Tl 6p": 63, "Ca 3d": 22, "Tl 6s": 11, "the rest": 4}, "states_at_the_fermi_level_per_eV_per_atom_of_its_element": {"Ca 3d": 0.43, "Tl 6s": 0.07, "Tl 6p": 0.4}}, "structure": {"cell": {"a": 4.825}, "sites": [["Ca", "1a", 0, 0, 0], ["Tl", "3c", 0, 0.5, 0.5]], "relaxed_in": "r²SCAN", "starting_structure": "a measured one from the Crystallography Open Database"}, "ground_state": {"method": "r²SCAN", "program": "our DFT code", "energy_above_hull_meV_per_atom": 0, "magnetic_order": "none"}, "notes_on_the_results": {"notes": ["Within 1.5 eV of the Fermi level the density of states, per eV and atom and averaged over about 0.1 eV, is highest (0.75) at +1.00 eV. It stays above half of that from +0.73 to +1.23 eV. Within 1.5 eV of the Fermi level it is lowest (0.19) at the upper end of that range.", "The remaining notes are on the crystal's structure and ground state.", "Learned potentials relaxed some other structures of this formula and put them higher, and DFT didn't calculate them, so one may still be lower.", "Spin–orbit coupling takes the ground state's density of states at the Fermi level from 0.48 to 0.31 per eV per atom."]}, "run_times": {"this_property": ["Our DFT code, r²SCAN single point with density of states, 2 runs (4 atoms, 8×8×8 k-mesh, 14×14×14 k-mesh for the density of states): 9 to 12 s each on 4 vCPUs (AMD EPYC).", "Of these, the runs added for the analysis of the shells (methods run: r²SCAN) used 48 vCPU-seconds.", "Of these, the runs added for the analysis of the Fermi level (methods run: r²SCAN) used 36 vCPU-seconds.", "A calculation may also rest on runs that weren't added for it."]}}